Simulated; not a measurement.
{"formula": "C6H4CdN4S2", "space_group": "P2_1/m", "property": "band gap", "method": {"name": "HSE06, without phonons or spin–orbit coupling, but for the values that name the coupling", "program": "dft", "known_error": "In our tests on 150 semiconductors to which it gave 1 to 4 eV, HSE06 missed the measured gap by 0.3 eV on average, and was up to about 1 eV too narrow in ionic ones."}, "notes": ["HSE06's band edges were sought on its k-mesh, at points where the ground state's bands lie at or near their edges, and where its own levels pointed to a narrower gap. So a place that symmetry doesn't fix is usually taken from those bands, and is only rough.", "Coordinates of k are in the reciprocal axes of the conventional cell."], "structure": {"cell": {"a": 5.562, "b": 12.391, "c": 6.89, "beta": 104.61}, "sites": [["Cd", "2a", 0, 0, 0], ["C", "2e", 0.1017, 0.25, 0.1157], ["C", "2e", 0.5405, 0.25, 0.3883], ["C", "4f", 0.4214, 0.1548, 0.315], ["C", "4f", 0.4382, 0.0963, 0.8096], ["N", "4f", 0.2019, 0.1548, 0.1788], ["N", "4f", 0.3515, 0.6007, 0.1022], ["H", "2e", 0.718, 0.25, 0.4985], ["H", "2e", 0.9246, 0.25, 0.0045], ["H", "4f", 0.5026, 0.0769, 0.3641], ["S", "4f", 0.1488, 0.0874, 0.6842]], "relaxed_in": "r²SCAN+rVV10", "starting_structure": "a measured one from the Crystallography Open Database"}, "values": {"band_gap_eV": 3.61, "gap_type": "indirect", "valence_top_at": "zone-boundary point k = (0.5, 0, −0.5)", "conduction_bottom_at": "near k = (0.09, 0, 0.07)", "least_direct_gap_eV": 3.69, "least_direct_gap_at": "near k = (0.09, 0, 0.07)", "band_gap_with_spin_orbit_eV": 3.61}, "ground_state": {"method": "r²SCAN+rVV10", "program": "dft", "energy_above_hull_meV_per_atom": 255, "band_gap_eV": 2.76, "magnetic_order": "none"}, "notes_on_the_results": {"notes": ["Spin–orbit coupling doesn't change the gap in r²SCAN on this structure, and so is taken not to change HSE06's.", "The remaining notes are on the crystal's structure and ground state.", "Its volume ends 5% smaller than in the measured structure from which it began. The calculation leaves out thermal and zero-point expansion."]}, "run_times": {"this_property": ["HSE06 single point with band energies (34 atoms, 24 k-points, bands at 6 k-points): 43 s on 16 vCPUs (AMD EPYC).", "r²SCAN single point (34 atoms, 24 k-points): 18 s on 4 vCPUs (AMD EPYC).", "r²SCAN single point (34 atoms, 80 k-points): 14 s on 16 vCPUs (AMD EPYC).", "r²SCAN single point with band energies, 3 runs (34 atoms, 24 k-points): from 11 s (bands at 32 k-points) to 12 s (bands at 80 k-points) on 16 vCPUs (AMD EPYC), summing to 34 s.", "r²SCAN+SOC single point with band energies (34 atoms, 24 k-points, with a search for the band edges over many further k-points): 25 s on 16 vCPUs (AMD EPYC).", "Together these used 32 vCPU-minutes.", "Of these, the runs added for a study of the band edges with spin–orbit coupling (methods run: r²SCAN, r²SCAN+SOC) used 21 vCPU-minutes.", "A calculation may also rest on runs that weren't added for it."]}}